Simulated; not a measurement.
{"formula": "Li2YScTe4", "space_group": "P2/m", "property": "effective masses", "method": {"name": "r²SCAN+rVV10 without spin–orbit coupling or phonons, as the bare bands' conductivity masses, averaged over each edge's carriers at 300 K", "program": "The DFT code and BoltzTraP2 26.3.1", "known_error": "In our tests against HSE06 with spin–orbit coupling, r²SCAN's mean masses were 8% off for the electrons of 12 semiconductors and 13% off for the holes of nine, which were mostly too light."}, "notes": ["A carrier's mass is the harmonic mean over directions.", "The distance to the next band is the least at one k-point, among the states within 0.1 eV of the edge.", "Spin–orbit coupling on its heavy atoms can change the masses markedly.", "The remaining notes are on the crystal's structure and ground state.", "Without spin–orbit coupling, a narrow gap in r²SCAN+rVV10 of a compound of Sb, Te, Hg or Tl can be too wide as well as too narrow.", "With spin–orbit coupling a gap in r²SCAN+rVV10 is usually too narrow, so it needn't be nearer the real one than the gap without."], "values": {"electron_mass_mₑ": 0.55, "electron_masses_by_direction_mₑ": {"along b": 0.45, "at 8° from the normal to the bc plane": 0.52, "at 8° from c": 0.76}, "electron_density_of_states_mass_mₑ": 1.1, "effective_density_of_conduction_states_at_300_K_per_cm3": 3.1e+19, "conduction_bottom_at": "Γ", "distance_to_the_next_conduction_band_eV": 0.02, "hole_mass_mₑ": 0.5, "hole_masses_by_direction_mₑ": {"along a": 0.37, "along b": 0.4, "normal to the ab plane": 1.3}, "hole_density_of_states_mass_mₑ": 1.1, "effective_density_of_valence_states_at_300_K_per_cm3": 3e+19, "valence_top_at": "Γ", "distance_to_the_next_valence_band_eV": 0.0}, "structure": {"cell": {"a": 7.344, "b": 4.235, "c": 7.388, "beta": 109.28}, "sites": [["Li", "1a", 0, 0, 0], ["Li", "1e", 0.5, 0.5, 0], ["Y", "1f", 0, 0.5, 0.5], ["Sc", "1g", 0.5, 0, 0.5], ["Te", "2m", 0.261, 0, 0.7526], ["Te", "2n", 0.2615, 0.5, 0.254]], "relaxed_in": "r²SCAN+rVV10", "starting_structure": "a calculated one from the Alexandria database"}, "ground_state": {"method": "r²SCAN+rVV10", "program": "dft", "energy_above_hull_meV_per_atom": 16, "magnetic_order": "none"}, "run_times": {"this_property": ["r²SCAN+rVV10 single point with band energies, 5 runs (8 atoms, 120 k-points): from 7 s (bands at 75 k-points) to 13 s (bands at 320 k-points) on 16 vCPUs (Intel Xeon), summing to 50 s.", "BoltzTraP2, band interpolation and Boltzmann transport (8 atoms, 5 bands, 587 irreducible k-points): 5 s on 4 vCPUs (AMD EPYC).", "Together these used 14 vCPU-minutes."]}}